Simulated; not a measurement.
{"formula": "Mg2Pd4SnBi", "space_group": "R-3m", "property": "relaxed structure and formation energy", "method": {"name": "r²SCAN", "program": "dft", "known_error": "On alloys and other crystals with few anions or none in our tests, it missed measured formation enthalpies by 0.05 eV per atom and volumes by 1.5% on average. Its competing phases and elements may have used any of our builds. Put on one zero, their energies agreed within 0.13 meV per atom in nine of ten, but about one magnetic run in fifty ended in another state."}, "notes": ["A learned potential took the relaxation's first steps, and DFT finished it. No distortion of lower symmetry was looked for, except any that an order of spins or orbitals brings, so the crystal may be unstable against one.", "The values with spin–orbit coupling rest on a further run, with no atom moved. All the others leave it out. In our tests on four compounds of Pb, formation energies lay 0.12 eV per atom below measured enthalpies on average without the coupling, and 0.03 below with it.", "The hull is built from a list of measured and predicted phases of these elements, in the same method. Most of those were relaxed by a learned potential and then loosely by DFT, which in a few left the potential's cell as it was.", "In our tests the cohesive energies of 22 transition metals missed by 0.4 eV per atom on average, and a compound carries its elements' errors in proportion.", "Without spin–orbit coupling, which lowers free atoms of Tl, Pb, Bi and Po, the cohesive energy is too high.", "The states at the Fermi level are averaged over about 0.1 eV.", "A label such as Pd1 counts that element's sites, in the structure's order.", "Our list of phases has no other structure of this formula, so none was compared.", "r²SCAN puts grey tin, the reference for Sn, about 0.1 eV per atom too far below white tin, the metal (against the real difference in Mehl et al., arXiv:2010.07168). So a metal's formation energy can be about 0.1 eV too high for each Sn atom, as our fit to measured intermetallics also finds, with a wide scatter. That changes its energy above the hull only where elemental Sn is a competing phase."], "structure": {"cell": {"a": 4.607, "c": 22.936}, "sites": [["Mg", "6c", 0, 0, 0.2508], ["Pd", "6c", 0, 0, 0.1181], ["Pd", "6c", 0, 0, 0.3704], ["Sn", "3a", 0, 0, 0], ["Bi", "3b", 0, 0, 0.5]], "relaxed_in": "r²SCAN", "before_relaxation": {"source": "a calculated one from the Alexandria database", "space_group": "R-3m", "cell": {"a": 4.642, "c": 23.206}, "sites": [["Mg", "6c", 0, 0, 0.251], ["Pd", "6c", 0, 0, 0.1189], ["Pd", "6c", 0, 0, 0.3703], ["Sn", "3a", 0, 0, 0], ["Bi", "3b", 0, 0, 0.5]]}}, "values": {"formation_energy_eV_per_atom": -0.556, "energy_above_hull_meV_per_atom": 43, "cohesive_energy_eV_per_atom": 3.73, "band_gap_eV": 0.0, "states_at_fermi_level_per_eV_per_atom": 0.33, "unenhanced_sommerfeld_coefficient_mJ_per_K2_per_mol_of_atoms": 0.77, "density_g_per_cm3": 9.48, "volume_Å3_per_atom": 17.56, "magnetic_order": "none", "formation_energy_with_spin_orbit_eV_per_atom": -0.527, "band_gap_with_spin_orbit_eV": 0.0, "states_at_fermi_level_with_spin_orbit_per_eV_per_atom": 0.34, "dimensions_of_bonding": 3, "is_polar": false, "nearest_neighbours_Å": {"Pd–Sn": 2.71, "Mg–Pd": 2.74, "Pd–Bi": 2.88}, "neighbours": {"Mg": "8 Pd at 2.74 to 3.05 Å, 3 Sn at 3.26 Å and 3 Bi at 3.29 Å", "Pd1": "1 Sn at 2.71 Å, 4 Mg (3 at 2.78 and 1 at 3.05 Å), 3 Bi at 2.88 Å and 3 Pd at 3.24 Å", "Pd2": "4 Mg (1 at 2.74 and 3 at 2.86 Å), 3 Sn at 2.79 Å, 1 Bi at 2.97 Å and 6 Pd (3 at 3.16 and 3 at 3.24 Å)", "Sn": "8 Pd (2 at 2.71 and 6 at 2.79 Å) and 6 Mg at 3.26 Å", "Bi": "8 Pd (6 at 2.88 and 2 at 2.97 Å) and 6 Mg at 3.29 Å"}, "lowest_mixture_of_other_formulas": [{"formula": "Mg2Pd3Sn", "space_group": "P-3m1", "share_of_atoms": 0.562, "formation_energy_eV_per_atom": -0.695, "structure_is_from": "Alexandria"}, {"formula": "Mg2Pd5Sn", "space_group": "Pbam", "share_of_atoms": 0.25, "formation_energy_eV_per_atom": -0.673, "structure_is_from": "Alexandria"}, {"formula": "PdBi2", "space_group": "Fm-3m", "share_of_atoms": 0.188, "formation_energy_eV_per_atom": -0.214, "structure_is_from": "Alexandria"}], "energy_above_that_mixture_meV_per_atom": 43}, "notes_on_the_results": {"notes": ["The formation energy is relative to hcp Mg, fcc Pd (ferromagnetic in r²SCAN, unlike the real metal; the moments lower that metal by about 10 meV per Pd atom), grey Sn and rhombohedral Bi.", "The PdBi₂ in the mixture lies 18 meV per atom below a measured form, which is in space group C2/m (COD 9012855).", "No lower state came from starting with parallel spins."]}, "run_times": {"relaxation_and_ground_state": ["The learned potential PET-MAD, first guess at the structure, which DFT may not use (8 atoms): 13 s on 4 vCPUs (AMD EPYC).", "r²SCAN single point, 5 runs (8 atoms): from 7 s (256 k-points, light settings) to 15 s (784 k-points) on 4 vCPUs (AMD EPYC), summing to 52 s.", "r²SCAN relaxation (8 atoms, 256 k-points, 6 steps): 16 s on 4 vCPUs (AMD EPYC).", "r²SCAN single point with band energies (8 atoms, 392 k-points, bands at 154 k-points): 23 s on 4 vCPUs (AMD EPYC).", "r²SCAN single point with density of states (8 atoms, 196 k-points, 1,568-point k-mesh for the density of states): 17 s on 4 vCPUs (AMD EPYC).", "r²SCAN+SOC single point with density of states (8 atoms, 196 k-points, 1,568-point k-mesh for the density of states): 18 s on 16 vCPUs (AMD EPYC).", "Together these used 13 vCPU-minutes."]}}